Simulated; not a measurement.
{"formula": "CaLa3VO8", "space_group": "Cmcm", "property": "electronic permittivity and Born charges", "method": {"name": "HSE06 perturbation theory, with the ions held, on the structure from r²SCAN", "program": "dft", "known_error": "In our tests of HSE06 on 19 crystals without moments, the electronic permittivity was typically 2% from the measured one, and at worst 35% too low."}, "notes": ["The indices and the reflectance, at normal incidence, hold well below the gap and above the vibrations, and the polarisability is by Clausius and Mossotti's relation. A single permittivity is a mean over directions, and the single index and the reflectance follow from the mean electronic permittivity. The principal indices are listed lowest first, and the birefringence is their spread.", "Tensors have x along a and y in the plane of a and b, and a Born tensor is that of the atom at its site's listed position, with a row for each direction of the field. An element's sites are numbered in the structure's order.", "The remaining notes are on the crystal's structure and ground state.", "In our tests on thirteen oxides of pentavalent V, the gap in r²SCAN was from 13% narrower than the measured one to 30% wider, and more often wider."], "caution": "Some of these results are doubtful; see the notes after them.", "structure": {"cell": {"a": 5.937, "b": 18.088, "c": 7.614}, "sites": [["Ca", "4c", 0, 0.2139, 0.25], ["La", "4c", 0, 0.0158, 0.25], ["La", "8f", 0, 0.3954, 0.5136], ["V", "4c", 0, 0.8028, 0.25], ["O", "8e", 0.2573, 0, 0], ["O", "8f", 0, 0.2485, 0.5626], ["O", "8g", 0.2439, 0.8554, 0.25], ["O", "8g", 0.2453, 0.1221, 0.25]], "relaxed_in": "r²SCAN", "starting_structure": "a guess, made by putting other elements into another crystal's structure, and relaxing or resizing it with learned potentials"}, "values": {"electronic_permittivity": 3.72, "refractive_index": 1.93, "principal_refractive_indices": [1.904, 1.911, 1.967], "birefringence": 0.063, "reflectance_below_the_gap": 0.1, "electronic_polarisability_Å3_per_formula_unit": 23.2, "electronic_permittivity_tensor": [[3.87, 0, 0], [0, 3.63, 0], [0, 0, 3.65]], "born_charges_e": [{"site": "Ca", "mean": 2.54, "tensor": [[2.69, 0, 0], [0, 2.46, 0], [0, 0, 2.47]]}, {"site": "La1", "mean": 3.89, "tensor": [[4.29, 0, 0], [0, 3.18, 0], [0, 0, 4.2]]}, {"site": "La2", "mean": 4.04, "tensor": [[4.28, 0, 0], [0, 4.04, 0.28], [0, -0.57, 3.79]]}, {"site": "V", "mean": 3.76, "tensor": [[3.97, 0, 0], [0, 3.63, 0], [0, 0, 3.67]]}, {"site": "O1", "mean": -2.59, "tensor": [[-2.85, 0, 0], [0, -2.54, -0.25], [0, -0.56, -2.37]]}, {"site": "O2", "mean": -1.93, "tensor": [[-0.89, 0, 0], [0, -2.08, 1.0], [0, 1.01, -2.81]]}, {"site": "O3", "mean": -2.19, "tensor": [[-3.14, -1.19, 0], [-1.2, -1.95, 0], [0, 0, -1.47]]}, {"site": "O4", "mean": -2.43, "tensor": [[-2.88, -0.05, 0], [-0.09, -2.11, 0], [0, 0, -2.31]]}]}, "ground_state": {"method": "r²SCAN", "program": "dft", "energy_above_hull_meV_per_atom": 0, "magnetic_order": "none"}, "notes_on_the_results": {"notes": ["The structure's stability wasn't tested in HSE06. In r²SCAN a vibration at Γ is imaginary, at 84i cm⁻¹."]}, "run_times": {"this_property": ["HSE06 single point (26 atoms, 15 k-points): 23 s on 16 vCPUs (Intel Xeon).", "HSE06 DFPT permittivity and Born charges with their ground state (26 atoms, 15 k-points, further k-points of its own for the field's response): 50 s on 32 vCPUs (Intel Xeon).", "Together these used 33 vCPU-minutes."]}}